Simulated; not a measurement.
{"formula": "BaAgSb", "space_group": "P6_3/mmc", "property": "point defect", "of": {"defect": "interstitial Ag"}, "method": {"name": "DD-RSH-CAM supercell at one k-point, with the atoms held where r²SCAN+rVV10 left them after a search in PBEsol, and corrected for its size", "program": "VASP 6.6.1, with our DFT code for the band gap and the permittivities, and pydefect 0.10.1 for the correction", "known_error": "This sort of defect wasn't checked systematically, but donors' levels deeper than 0.1 eV were 0.4 eV from measured ones on average, and anion vacancies' 0.2 eV."}, "notes": ["Charges from +3 to −3 were calculated, in a supercell of 48 atoms whose images lie 9.7 Å apart. There, at one mean-value k-point, away from Γ, VASP relaxed 19 defect structures with PBEsol, and then, with r²SCAN+rVV10, the best at each charge that the defect held. A relaxation stops, often at its first step in the second functional, once it is predicted to gain under 4 meV more in the first or 8 meV in the second, and that gain is counted. One that runs out of steps may have up to 50 meV left. The size correction (after Kumagai and Oba) uses a static permittivity of 19 to 20 by axis.", "Where Ag has a partly filled d or f shell, its levels are less sure, since its structures and spins come from semilocal functionals, and a hybrid too can misplace such a shell.", "Only its likeliest places were calculated, so a lower one may have been missed. Only the nearest neighbours are listed, so longer bonds may be left out.", "A shallow level's depth isn't the hybrid's own, since the model takes its mass and permittivity from the study in r²SCAN.", "The remaining notes are on the crystal's structure and ground state.", "With spin–orbit coupling a gap in r²SCAN+rVV10 is usually too narrow, so it needn't be nearer the real one than the gap without."], "caution": "The crystal's structure or ground state is in some doubt; see the notes after the results.", "structure": {"cell": {"a": 4.843, "c": 9.202}, "sites": [["Ba", "2a", 0, 0, 0], ["Ag", "2c", "1/3", "2/3", 0.25], ["Sb", "2d", "1/3", "2/3", 0.75]], "relaxed_in": "r²SCAN+rVV10", "starting_structure": "a calculated one from the Materials Project"}, "values": {"host_band_gap_eV": 0.43, "stable_charges": [1, 0], "transition_levels": [{"charges": "+1/0", "above_valence_band_eV": 0.43, "below_conduction_band_eV": 0.0, "kind": "shallow donor"}]}, "ground_state": {"method": "r²SCAN+rVV10", "program": "our DFT code", "energy_above_hull_meV_per_atom": 0, "magnetic_order": "none"}, "notes_on_the_results": {"notes": ["VASP then ran DD-RSH-CAM on four of the defect's structures and on the perfect cell, with the atoms held. Those are the states that were stable in r²SCAN or might become so, with any other spin that lay lowest in PBEsol but that neither of the two could hold, and the hybrid hasn't tested any other charge. The valence-band top is the perfect cell's highest level, moved by r²SCAN's step from its k-point to the true top, and the gap of 0.4 eV is DD-RSH-CAM's by our DFT code. These values leave out spin–orbit coupling, which narrows the ground state's gap by 0.16 eV. DD-RSH-CAM's share of exact exchange falls from 100% at short range to 8% at long range, which is the inverse of the crystal's electronic permittivity, and is half way between at 0.4 Å.", "As the Fermi level rises through the gap, the defect's charge goes from +1 to 0. (+1/0) is shallow: no deeper state of its electron was found, and a hydrogen-like model with a calculated band mass of 0.28 free-electron masses binds it by under 0.01 eV. No negative state was found to be stable in the gap (though the crossing (+1/−1) lies only 0.14 eV inside the conduction band).", "Counting from the valence-band top, the study from r²SCAN+rVV10's energies, in HSE06's gap of 0.5 eV, has (+1/−1) at 0.35 eV. That puts (+1/−1) 0.15 eV below HSE06's conduction-band bottom.", "At a charge of +1, it has 1 Ag at 2.66 Å, 4 Sb at 2.92 to 3.05 Å and 3 Ba at 3.17 Å, and one Ag atom has moved 1.3 Å away from it.", "The remaining notes are on the crystal's structure and ground state.", "In r²SCAN+rVV10, a gap as narrow as this crystal's is often half the real one, or less."]}, "run_times": {"this_property": ["Our DFT code, r²SCAN DFPT permittivity and Born charges with their ground state (6 atoms, 256 k-points, further k-points of its own for the field's response): 36 s on 16 vCPUs (AMD EPYC).", "Our DFT code, RPA@r²SCAN dielectric matrix at one q-point with its ground state (6 atoms, 4 k-points, 780 empty bands, 150 eV screening cutoff): 9 s on 16 vCPUs (AMD EPYC).", "Our DFT code, DD-RSH-CAM single point (6 atoms, 108 k-points): 32 s on 16 vCPUs (AMD EPYC).", "Our DFT code, r²SCAN single point, 2 runs (6 atoms): 6 s (75 k-points) and 8 s (256 k-points) on 4 vCPUs (AMD EPYC).", "Our DFT code, r²SCAN single point with band energies, 4 runs (6 atoms): from 5 s (144 k-points, bands at 4 k-points) to 11 s (196 k-points, bands at 84 k-points) on 4 vCPUs (AMD EPYC), summing to 30 s.", "Our DFT code, HSE06 single point (6 atoms, 108 k-points): 20 s on 16 vCPUs (AMD EPYC).", "Our DFT code, r²SCAN DFPT Γ-point phonons, permittivity and Born charges with their ground state (6 atoms, 196 k-points, 726-point k-mesh for the density and further k-points of its own for the field's response): 65 s on 16 vCPUs (AMD EPYC).", "pydefect, finite-size charge corrections, 30 runs: 2 to 3 s each on 4 vCPUs, summing to 66 s.", "Its runs, timed or not, include those on the perfect crystal, and the semilocal search for the defect's structures."]}}